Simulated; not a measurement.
{"formula": "Ba2CuTeO6", "space_group": "P-1", "property": "relaxed structure and ground state", "method": {"name": "HSEsol", "program": "dft", "in_general": "The crystal is relaxed with density functional theory in a plane-wave PAW code, using HSEsol, a hybrid of PBEsol with a quarter of exact exchange at short range, with spin. DFT starts from a learned potential's guess (PET-MAD or PET-OMat) where that lies near the starting structure, and from the starting structure too where the guess goes far. A few collinear magnetic orders are tried wherever a moment survives, and the relaxation keeps the starting symmetry unless such an order lowers it. All this is at 0 K, for perfectly ordered crystals, without zero-point energy, spin–orbit coupling, a Hubbard U or long-range dispersion forces. Here r²SCAN relaxes each crystal first and searches its magnetic orders. HSEsol then relaxes it again on a coarser k-mesh, and its energy is corrected to the usual mesh by the change that r²SCAN shows between the two. In HSE06, where we tested it, that leaves an error of about 2 meV per atom in an insulator, and up to 20 in a metal. Where both functionals give a crystal no moments and a gap of over 0.15 eV, and r²SCAN shows that the coarser mesh displaces its structure, that is corrected in the same way.", "caveats": ["HSEsol keeps HSE06's screening length, which HSE06's authors chose partly by its agreement with 13 solids' measured band gaps, and this crystal may have been among them."]}, "structure": {"cell": {"a": 5.657, "b": 5.814, "c": 10.005, "alpha": 74.08, "beta": 88.52, "gamma": 61.03}, "sites": [["Ba", "2i", 0.1285, 0.7392, 0.3795], ["Ba", "2i", 0.293, 0.4349, 0.8493], ["Cu", "2i", 0.3946, 0.1868, 0.2144], ["Te", "1a", 0, 0, 0], ["Te", "1f", 0.5, 0, 0.5], ["O", "2i", 0.1497, 0.6426, 0.1289], ["O", "2i", 0.1592, 0.1003, 0.125], ["O", "2i", 0.1661, 0.2004, 0.3763], ["O", "2i", 0.3308, 0.8754, 0.9132], ["O", "2i", 0.3717, 0.2731, 0.5952], ["O", "2i", 0.3802, 0.795, 0.6418]], "relaxed_in": "HSEsol", "starting_structure": "a calculated one from the Open Quantum Materials Database", "before_relaxation": {"space_group": "C2/m", "cell": {"a": 10.242, "b": 5.714, "c": 10.159, "beta": 108.12}, "sites": [["Ba", "4i", 0.1287, 0, 0.3735], ["Ba", "4i", 0.2848, 0, 0.8555], ["Cu", "4i", 0.4066, 0, 0.2169], ["Te", "2a", 0, 0, 0], ["Te", "2d", 0, 0.5, 0.5], ["O", "4i", 0.1859, 0, 0.1251], ["O", "4i", 0.3626, 0, 0.5949], ["O", "8j", 0.0502, 0.2431, 0.8876], ["O", "8j", 0.1046, 0.2678, 0.6326]]}}, "values": {"volume_Å3_per_atom": 13.73, "density_g_per_cm3": 6.79, "formation_energy_eV_per_atom": -1.95, "band_gap_eV": 3.43, "least_direct_gap_eV": 3.51, "magnetic_order": "antiferromagnetic", "net_spin_moment_μB_per_formula_unit": 0.0, "largest_atomic_spin_moment_μB": 0.73}, "notes_on_the_results": {"notes": ["Relaxed Ba₂CuTeO₆: space group P-1, 20 atoms in the primitive cell, 13.73 Å³ per atom, 6.79 g/cm³", "The crystal began in space group C2/m with 20 atoms in the primitive cell, and lost some of that symmetry.", "Neighbours: Ba1 has 11 O at 2.69 to 3.18 Å [1 more O at 3.39 Å]. Ba2 has 12 O at 2.74 to 3.28 Å [distorted BaO₁₂ cuboctahedron]. Cu has 6 O (5 at 1.94 to 2.22 and 1 at 2.54 Å) [CuO₆ octahedron, uneven bonds, angles 70 to 100°]. Te1 and Te2 have 6 O at 1.89 to 1.93 Å [TeO₆ octahedron, angles 85 to 95°]. O1, O3 and O6 have 1 Te at 1.89 to 1.92 Å, 1 Cu at 2.00 to 2.22 Å (Te–O–Cu 87 to 160°) and 4 Ba at 2.70 to 3.28 Å. O2 has 1 Te at 1.92 Å, 1 Cu at 1.94 Å (Te–O–Cu 164°) and 4 Ba at 2.75 to 3.22 Å. O4 has 1 Te at 1.93 Å, 1 Cu at 1.94 Å (Te–O–Cu 166°) and 3 Ba (1 at 2.76, 1 at 2.91 and 1 at 3.04 Å). O5 has 1 Te at 1.91 Å, 1 Cu at 2.54 Å and 4 Ba at 2.69 to 2.90 Å. The shortest Cu–Te distance is 2.73 Å, Ba–Cu 3.36 Å, Ba–Te 3.46 Å and Ba–Ba 3.83 Å.", "DFT ends in this structure both from the starting structure and from a learned potential's guess. Those two relaxations were in r²SCAN, from whose result HSEsol went on.", "Formation energy: −1.950 eV per atom, from bcc Ba (space group Im-3m), fcc Cu (space group Fm-3m), trigonal Te (space group P3_121) and O₂ molecules.", "Magnetism: antiferromagnetic, with no net moment. Spins are opposed in all of the Cu–Cu pairs at 5.18 Å and in none at 5.32 Å. The spins form alternating (1 0 −2) layers, 3.7 Å apart. The moments within atomic spheres, whose radii are about 0.4 of each atom's shortest bond and so grow with it, are Cu ±0.73, O6 ±0.08, O3 ±0.07 μB. r²SCAN searched the magnetic orders from 13 collinear starts, and its best with opposed spins was then relaxed in HSEsol, as were parallel spins. In HSEsol it lies 6.3 meV per Cu below them. In r²SCAN itself, the best order with opposed spins lies 10.1 meV per Cu below parallel spins.", "r²SCAN had relaxed the crystal to 14.23 Å³ per atom.", "Band gap (HSEsol): 3.43 eV, indirect. The least direct gap is 3.51 eV. That is in the zone of the magnetic cell, which is twice as large as the crystal's primitive cell and folds its bands. On this structure r²SCAN's gap is 1.21 eV, and its least direct gap is 1.26 eV."]}, "run_times": {"this_calculation": ["r²SCAN single point, 3 runs (20 atoms): from 9 s (50 k-points, light settings) to 14 s (32 k-points, spin-polarised) on 4 vCPUs (AMD EPYC), summing to 37 s.", "r²SCAN single point, 30 runs (spin-polarised): from 5 s (20 atoms, 50 k-points, light settings) to 2.9 min (40 atoms, 84 k-points) on 16 vCPUs (AMD EPYC), summing to 13 min.", "r²SCAN relaxation, 3 runs (spin-polarised): from 14 s (20 atoms, 32 k-points, 6 steps) to 2.4 min (40 atoms, 96 k-points, 10 steps) on 16 vCPUs (AMD EPYC), summing to 3.0 min.", "HSEsol single point, 4 runs (40 atoms, 12 k-points, spin-polarised): 6.2 to 10 min each on 32 vCPUs, summing to 33 min.", "PBEsol+U single point, 4 runs (40 atoms, 6 k-points, spin-polarised): 13 to 15 s each on 4 vCPUs (AMD EPYC), summing to 57 s.", "PBEsol+U search for the lowest filling of the orbitals, 2 runs (40 atoms, 6 k-points, spin-polarised, light settings): 19 to 22 s each on 4 vCPUs (AMD EPYC).", "HSEsol relaxation, 2 runs (40 atoms, 12 k-points, spin-polarised, 7 steps): 25 to 27 min each on 32 vCPUs (AMD EPYC).", "r²SCAN single point with band energies, 3 runs (40 atoms, 84 k-points, spin-polarised): from 39 s (bands at 15 k-points) to 4.1 min (bands at 85 k-points) on 16 vCPUs, summing to 5.9 min.", "HSEsol single point with band energies (40 atoms, 16 k-points, bands at 2 k-points, spin-polarised): 8.4 min on 32 vCPUs (AMD EPYC).", "Together these used 56 vCPU-hours."]}}